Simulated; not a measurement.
{"formula": "InGa8", "space_group": "I4/mmm", "property": "electric field gradients and quadrupole couplings", "method": {"name": "r²SCAN", "program": "dft", "known_error": "In our tests on 74 crystals, 83 quadrupole couplings of various elements lay typically 10% from the measured ones, and within 25% four times in five, though small ones can be far off."}, "notes": ["The gradients are for atoms at rest. Vzz is the tensor's principal value of largest size. A coupling is the size of eQVzz/h, for the isotope's tabulated quadrupole moment Q (Stone, IAEA, INDC(NDS)-0833, 2021). A site's number counts its element's sites in the structure's order.", "Spin–orbit coupling is left out, which can move the gradients at and beside In. In our tests it moved some heavy elements' by next to nothing, and Bi's in Bi₂Se₃ by over half."], "caution": "Some of these results are doubtful; see the notes after them.", "structure": {"cell": {"a": 8.643, "c": 4.538}, "sites": [["In", "2a", 0, 0, 0], ["Ga", "8h", 0.3279, 0.3279, 0], ["Ga", "8i", 0.341, 0, 0]], "relaxed_in": "r²SCAN", "starting_structure": "a calculated one from the Alexandria database"}, "values": {"sites": {"In": {"Vzz_1e21_V_per_m2": 2.47, "asymmetry": 0.0, "isotope": "115In", "quadrupole_coupling_size_MHz": 46.1, "highest_NQR_line_MHz": 7.69}, "Ga1": {"Vzz_1e21_V_per_m2": 1.81, "asymmetry": 0.41, "Vzz_axis": "along c", "isotope": "69Ga", "quadrupole_coupling_size_MHz": 7.47, "highest_NQR_line_MHz": 3.83}, "Ga2": {"Vzz_1e21_V_per_m2": 2.69, "asymmetry": 0.22, "Vzz_axis": "along c", "isotope": "69Ga", "quadrupole_coupling_size_MHz": 11.1, "highest_NQR_line_MHz": 5.61}}}, "ground_state": {"method": "r²SCAN", "program": "dft", "energy_above_hull_meV_per_atom": 137, "magnetic_order": "none"}, "notes_on_the_results": {"notes": ["By Löwdin's projections, Ga1's p orbital along the axis of Vzz holds 0.56 electrons, and the two across it 0.59 each on average; Ga2's p orbital along the axis of Vzz holds 0.55 electrons, and the two across it 0.61 each on average. These counts move charge from anions to cations, so they compare only between sites with like neighbours, and to about 0.03 electron. In our tests an imbalance of under 0.2 electron followed the gradient poorly.", "At In, a coarser mesh of k-points may change the gradient by up to a quarter, or by 0.04 × 10²¹ V/m² where it is small."]}, "run_times": {"this_property": ["r²SCAN single point with electric field gradients (9 atoms, 2,592 k-points): 12 s on 16 vCPUs (AMD EPYC).", "r²SCAN single point with electric field gradients (9 atoms, 1,215 k-points): 24 s on 4 vCPUs (AMD EPYC).", "r²SCAN single point (9 atoms, 648 k-points): 24 s on 4 vCPUs (AMD EPYC).", "Together these used 6.4 vCPU-minutes."]}}